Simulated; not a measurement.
{"formula": "CuCoAs2O7", "space_group": "P1", "property": "band gap", "method": {"name": "HSE06, without phonons or spin–orbit coupling", "program": "dft", "known_error": "In our tests on 44 magnetic insulators of 3d metals, HSE06 missed the measured gap, mostly an edge of absorption, by 0.7 eV on average, and was usually too wide."}, "notes": ["Whether the gap is direct is judged in the zone of the magnetic cell, which is twice as large as the crystal's primitive cell and folds its bands.", "Excitations within a partly filled d shell can absorb light far below this gap.", "The remaining notes are on the crystal's structure and ground state.", "r²SCAN binds monovalent Cu in oxides too weakly against divalent Cu and the metal, by about 0.1 eV for each Cu atom in our test against measurement. So it makes Cu₂O unstable against CuO and Cu, though the real one is stable.", "r²SCAN+U can choose the wrong magnetic order, or give one to a crystal that really has none."], "caution": "The crystal's structure or ground state is in some doubt; see the notes after the results.", "values": {"band_gap_eV": 2.66, "gap_type": "indirect", "least_direct_gap_eV": 2.72, "sizes_of_the_largest_moments_within_atomic_spheres_μB": {"Co": 2.6, "Cu": 0.78}}, "structure": {"cell": {"a": 4.807, "b": 5.418, "c": 5.405, "alpha": 103.19, "beta": 98.29, "gamma": 100.97}, "sites": [["Cu", "1a", 0, 0, 0], ["Co", "1a", 0.0714, 0.59, 0.3518], ["As", "1a", 0.4813, 0.4736, 0.8858], ["As", "1a", 0.6785, 0.0249, 0.4668], ["O", "1a", 0.259, 0.3424, 0.0609], ["O", "1a", 0.3346, 0.6129, 0.6798], ["O", "1a", 0.3526, 0.8834, 0.2835], ["O", "1a", 0.6282, 0.2144, 0.7563], ["O", "1a", 0.7917, 0.6816, 0.0722], ["O", "1a", 0.8652, 0.2112, 0.308], ["O", "1a", 0.8962, 0.861, 0.6084]], "relaxed_in": "r²SCAN+U (U = 2.3 eV on Co)", "starting_structure": "a calculated one from the Open Quantum Materials Database"}, "ground_state": {"method": "r²SCAN+U", "program": "dft", "energy_above_hull_meV_per_atom": 34, "band_gap_eV": 1.04, "magnetic_order": "antiferromagnetic"}, "notes_on_the_results": {"notes": ["The remaining notes are on the crystal's structure and ground state.", "The crystal's relaxation moved far from the starting structure."]}, "run_times": {"this_property": ["HSE06 single point with band energies (22 atoms, 32 k-points, bands at 6 k-points, spin-polarised): 3.0 min on 16 vCPUs (AMD EPYC)."]}}